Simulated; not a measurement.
{"material": "amorphous Al₇₇La₂₃ oxynitride with 24% N", "nominal_atomic_percent": {"Al": 32.92, "La": 9.83, "N": 13.74, "O": 43.51}, "how_its_cells_were_made": "The learned potential PET-MAD-S 1.6 cooled 6 melts of about 102 atoms (starting temperature 3500 to 4200 K) at 77 to 93 K/ps, with its pressure corrected to DFT's, to 45% of their starting temperature, and then to 300 K in a few ps. VASP, in r²SCAN+rVV10 without spin, then relaxed each glass's atoms and volume at 0 K. Springs kept the hot anions from pairing. So fast a quench leaves more disorder than a real glass has, and the composition may really crystallise or unmix.", "cell": "Number 6 of 6. One cell's values scatter about the glass's.", "atoms_in_the_cell": {"Al": 34, "La": 10, "N": 14, "O": 45}, "structure": {"method": "A learned potential's quench, last relaxed in r²SCAN+rVV10 by our DFT code.", "cubic_cell_side_angstrom": 10.973, "positions_angstrom": {"Al": [[10.69, 3.73, 5.27], [4.3, 1.89, 3.92], [1.27, 6.36, 4.44], [2.52, 10.25, 3.86], [5.15, 9.3, 10.6], [3.88, 5.0, 3.4], [4.0, 0.96, 1.49], [8.1, 3.28, 3.98], [4.26, 1.3, 6.84], [4.08, 7.7, 4.61], [7.39, 3.11, 1.09], [8.15, 3.33, 6.88], [8.88, 0.01, 6.78], [10.47, 0.03, 9.2], [9.9, 0.26, 3.79], [4.55, 3.89, 0.32], [7.98, 9.43, 9.82], [6.29, 5.6, 2.87], [1.66, 6.22, 1.35], [3.22, 10.01, 8.37], [0.06, 8.51, 2.67], [5.9, 6.07, 6.04], [6.95, 0.49, 2.47], [0.84, 0.97, 6.07], [2.39, 3.46, 5.72], [1.99, 4.63, 10.03], [1.28, 8.81, 6.12], [1.9, 1.64, 8.49], [4.48, 6.84, 1.14], [6.93, 0.81, 5.41], [4.86, 9.37, 2.53], [7.28, 8.27, 1.4], [4.4, 4.07, 8.14], [9.59, 1.6, 0.97]], "La": [[6.29, 8.99, 7.41], [6.9, 5.73, 9.61], [8.82, 8.12, 4.98], [10.19, 3.76, 9.37], [3.02, 6.72, 7.82], [10.29, 7.64, 8.85], [2.01, 9.3, 0.2], [1.47, 2.95, 2.47], [6.79, 1.52, 9.27], [9.66, 5.59, 1.58]], "N": [[3.82, 4.72, 9.78], [8.9, 10.43, 8.52], [5.2, 5.87, 4.36], [4.2, 10.21, 1.02], [2.31, 7.58, 5.22], [10.11, 0.47, 5.53], [2.52, 1.81, 6.74], [6.23, 3.38, 10.78], [1.01, 4.65, 0.71], [6.37, 10.28, 9.74], [4.79, 5.13, 1.75], [5.86, 7.74, 0.36], [3.36, 3.4, 4.08], [7.51, 10.11, 5.76]], "O": [[9.74, 3.87, 3.79], [5.02, 2.42, 7.97], [7.59, 6.83, 2.48], [7.94, 3.73, 8.55], [7.42, 6.91, 6.18], [4.46, 10.62, 7.33], [2.88, 7.09, 0.48], [0.18, 9.54, 9.9], [4.79, 7.57, 6.29], [10.63, 8.19, 6.5], [1.99, 8.93, 7.72], [1.52, 9.49, 2.63], [9.74, 9.59, 3.16], [10.48, 1.24, 2.42], [9.2, 5.75, 10.3], [1.04, 4.88, 5.35], [1.47, 3.11, 9.29], [7.81, 1.27, 1.17], [3.47, 2.52, 0.94], [8.57, 8.89, 0.42], [5.6, 5.33, 7.64], [7.79, 1.38, 3.85], [10.76, 7.06, 3.71], [5.42, 1.38, 2.56], [7.87, 7.84, 8.91], [3.21, 4.52, 6.9], [9.88, 3.63, 6.79], [4.38, 7.7, 2.72], [10.23, 1.31, 10.39], [2.99, 0.86, 3.1], [2.6, 0.3, 9.41], [0.38, 0.9, 7.92], [2.21, 5.73, 3.01], [5.23, 1.35, 5.31], [3.92, 8.76, 9.41], [4.15, 9.61, 4.15], [6.66, 9.71, 2.48], [9.16, 3.33, 0.79], [1.62, 10.41, 5.35], [1.07, 5.88, 9.02], [7.27, 4.04, 2.62], [0.35, 7.47, 1.24], [7.36, 3.83, 5.42], [0.89, 2.45, 4.94], [7.74, 1.57, 6.83]]}}, "density": {"method": "The volume that VASP's r²SCAN+rVV10 gave after the learned potential's quench.", "known_error": "It was 4% from the measured density (root mean square) in 45 oxide glasses and dense films.", "g_per_cm3": 4.05}, "thermal_conductivity": {"method": "Calculated by the harmonic theory of Allen and Feldman, in r²SCAN+rVV10 without spin, by our plane-wave PAW DFT code. That relaxed the cell's atoms again at its volume, to 0.003 eV/Å, and found its force constants by perturbation theory, at 500 eV and Γ. They were interpolated to 4×4×4 wavevectors, with the long-ranged forces of the Born charges. A mode's diffusivity sums its couplings to the others by the heat flux, and we gave that sum's delta function a Gaussian's standard deviation of 1.3 meV, which is four spacings of the lower half of the modes. The modes have Bose–Einstein statistics, and the structure is frozen at every temperature. Anharmonicity, the long free paths of sound waves, any electrons' heat and a film's interfaces are left out.", "known_error": "It usually reads low, and it failed its check on films. For about 55 bulk oxide glasses at room temperature, it gave a median 0.8 of the measured value, and 0.65 to 1.1 for eight in ten. About a quarter of those were measured as diffusivities, which we multiplied by our own heat capacities. For 19 oxide and nitride films the median was 0.8 too, but that range was 0.5 to 1.6, and it predicted the changes between one laboratory's films no better than assuming none. In–Zn and In–Ga–Zn oxides read 0.45 to 0.75, and no oxide of Hf or Zr could be checked. Other temperatures are nearly unchecked, and the cold values can be much lower still, as Si₃N₄'s was at 100 K.", "at_300_k_w_per_m_k": 0.973, "along_x_y_and_z_at_300_k_w_per_m_k": [0.935, 1.02, 0.959], "by_temperature_w_per_m_k": {"100 K": 0.408, "150 K": 0.617, "200 K": 0.774, "250 K": 0.888, "300 K": 0.973, "400 K": 1.08, "500 K": 1.14, "600 K": 1.18}}, "dielectric_response": {"method": "Perturbation theory in r²SCAN+rVV10 by our DFT code, on a shifted 2×2×2 mesh, with the ions' part from the harmonic modes at Γ. One soft mode can dominate that part in a cell.", "known_error": "These weren't themselves checked against measurements. In 356 oxide cells both constants were a median 2% above those of a method in VASP, whose static constant erred by about 25% against measured oxides. That one was 1.6 to 1.8 times too high for five of nine films with much La or Zr, and only 0.4 to 0.6 of the four highest measured constants, those of Nb₂O₅, SrTa₂O₆, LaLuO₃ and a bismuth borate.", "electronic_dielectric_constant": 3.59, "static_dielectric_constant": 13.7, "mean_born_charges_e": {"Al": 2.62, "La": 3.96, "N": -2.43, "O": -2.1}}, "run_times": ["r²SCAN+rVV10 relaxation, perturbation theory with a field and Allen–Feldman sums in our DFT code (103 atoms): 462 s on 16 vCPUs (AMD EPYC)."]}